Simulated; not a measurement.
{"formula": "Rb2CdZn2S4", "space_group": "C2/m", "property": "electric field gradients and quadrupole couplings", "method": {"name": "r²SCAN+rVV10", "program": "dft", "known_error": "In our tests on 74 crystals, 83 quadrupole couplings of various elements lay typically 10% from the measured ones, and within 25% four times in five, though small ones can be far off."}, "notes": ["The gradients are for atoms at rest. Vzz is the tensor's principal value of largest size. A coupling is the size of eQVzz/h, for the isotope's tabulated quadrupole moment Q (Stone, IAEA, INDC(NDS)-0833, 2021). A site's number counts its element's sites in the structure's order.", "The remaining notes are on the crystal's structure and ground state.", "The gap in r²SCAN+rVV10 is typically 20 to 30% too narrow, by our tests."], "caution": "Some of these results are doubtful; see the notes after them.", "values": {"sites": {"Rb": {"Vzz_1e21_V_per_m2": -2.7, "asymmetry": 0.85, "isotope": "87Rb", "quadrupole_coupling_size_MHz": 8.7, "highest_NQR_line_MHz": 4.84}, "Cd": {"Vzz_1e21_V_per_m2": 18.5, "asymmetry": 0.09}, "Zn": {"Vzz_1e21_V_per_m2": -3.44, "asymmetry": 0.87, "Vzz_axis": "towards a neighbouring S", "isotope": "67Zn", "quadrupole_coupling_size_MHz": 10.1, "highest_NQR_line_MHz": 2.74}, "S1": {"Vzz_1e21_V_per_m2": -2.86, "asymmetry": 0.87, "isotope": "33S", "quadrupole_coupling_size_MHz": 4.79, "highest_NQR_line_MHz": 2.68}, "S2": {"Vzz_1e21_V_per_m2": -3.19, "asymmetry": 0.97, "isotope": "33S", "quadrupole_coupling_size_MHz": 5.34, "highest_NQR_line_MHz": 3.06}}}, "structure": {"cell": {"a": 15.517, "b": 3.875, "c": 7.532, "beta": 108.5}, "sites": [["Rb", "4i", 0.1251, 0, 0.5331], ["Cd", "2a", 0, 0, 0], ["Zn", "4i", 0.3276, 0, 0.0156], ["S", "4i", 0.2119, 0, 0.1743], ["S", "4i", 0.4734, 0, 0.2176]], "relaxed_in": "r²SCAN+rVV10", "starting_structure": "a calculated one from the Alexandria database"}, "ground_state": {"method": "r²SCAN+rVV10", "program": "dft", "energy_above_hull_meV_per_atom": 15, "magnetic_order": "none"}, "notes_on_the_results": {"notes": ["Where the asymmetry is near 1, Vzz's sign and axis say little."]}, "run_times": {"this_property": ["r²SCAN+rVV10 single point with electric field gradients (9 atoms, 200 k-points): 32 s on 4 vCPUs (Intel Xeon)."]}}